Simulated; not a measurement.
{"formula": "Tl2MoCl6", "space_group": "I4/mmm", "property": "refractive index and optical absorption", "method": {"name": "r²SCAN+U+rVV10 by independent particles, moved to HSE06's gap, without excitons, local fields, phonons or spin–orbit coupling", "program": "dft", "known_error": "We have no test on magnets, and in our tests on 54 other crystals with direct gaps over 1.2 eV, it missed the refractive index measured below the gap by 3% on average."}, "notes": ["Those differ slightly, which adds to the error of any difference between the runs, and can by itself fail a check.", "Spin–orbit coupling, which is left out, may change the gap and this spectrum.", "The onsets share the error of HSE06's gap. In our one test on a magnet of a 4d or 5d metal HSE06's gap was about 2 eV wider than the measured one, and in 44 magnetic insulators of 3d metals it missed by 0.7 eV on average.", "The remaining notes are on the crystal's structure and ground state.", "r²SCAN+U+rVV10 can choose the wrong magnetic order, or give one to a crystal that really has none.", "With a U, an order of the d orbitals can distort a crystal far more than it really does."], "caution": "The crystal's structure or ground state is in some doubt; see the notes after the results.", "structure": {"cell": {"a": 6.79, "c": 10.158}, "sites": [["Tl", "4d", 0, 0.5, 0.25], ["Mo", "2a", 0, 0, 0], ["Cl", "4e", 0, 0, 0.2392], ["Cl", "8h", 0.247, 0.247, 0]], "relaxed_in": "r²SCAN+U+rVV10 (U = 2.7 eV on Mo)", "starting_structure": "a calculated one from the Materials Project"}, "values": {"refractive_index_at_long_wavelengths": 2.19, "electronic_permittivity": 4.8, "refractive_index_at_589_nm": 2.44, "refractive_index_at_589_nm_by_polarisation": {"across c": 2.55, "along c": 2.2}, "birefringence_at_long_wavelengths": 0.133, "birefringence_at_589_nm": 0.349, "abbe_number": null, "onset_of_direct_absorption_at_1_per_μm_eV": 2.22, "onset_above_band_gap_eV": 1.04, "onset_of_direct_absorption_at_10_per_μm_eV": 2.38, "direct_absorption_at_589_nm_per_μm": 0.48, "efficiency_of_an_ideal_solar_cell_0.5_μm_thick_by_direct_absorption_percent": 10.1}, "ground_state": {"method": "r²SCAN+U+rVV10", "program": "dft", "energy_above_hull_meV_per_atom": 0, "magnetic_order": "antiferromagnetic"}, "notes_on_the_results": {"notes": ["Every transition is moved up by 0.18 eV, which makes the least direct gap 1.51 eV, as in HSE06. The band gap in HSE06 is 1.18 eV, and without phonons nothing is absorbed between the two.", "The transition across r²SCAN+U+rVV10's least direct gap is forbidden or nearly so: its Kane energy 2|p|²/m is under 0.01 eV. The first transition at that point whose mean Kane energy is 1 eV or more lies 2.22 eV higher.", "Direct absorption that is under 1 per μm, but can still matter in a thick piece, begins at the least direct gap of 1.51 eV.", "Some polarisation reaches 1 per μm at 2.17 eV, and at 2.32 eV all of them do, a spread of 0.14 eV. By axis, it is first reached at 2.17 eV across c and 2.32 eV along c.", "Up to 9 eV, the mean ε₂, smoothed, has peaks of 2.2 at 2.5 eV, 1.8 at 3.7 eV and 8.5 at 6.0 eV.", "Light of 589 nm lies above the direct gap, so the index there is the real part of a complex one, which we haven't tested and which can change fast with the wavelength. The mean index doesn't rise from 656 nm to 486, where it is 2.35 and 2.31, so it has no Abbe number.", "Sunlight (AM1.5G) offers 41.1 mA/cm² above the band gap of 1.18 eV, of which a film 500 nm thick on a mirror, with no reflection at its front, absorbs 12.8 by direct transitions. With only the radiative loss of a perfect absorber with that gap, a film's efficiency would be 10.1%. With so indirect a gap a real film also absorbs with a phonon's help, as silicon does, and could be far more efficient.", "In a magnet one shift for all transitions is crude, and those within an ion's own shell, which colour many such crystals, are missing. With Tl, spin–orbit coupling could lower the edge by as much as 1.2 eV. If p, d or f levels of Tl form a band edge, spin–orbit coupling mixes them, which can brighten a weak or forbidden transition, though not one that parity forbids, and can shrink the spread between polarisations.", "The remaining notes are on the crystal's structure and ground state.", "The crystal's relaxation began in space group Fm-3m with 9 atoms in the primitive cell, and didn't keep that symmetry.", "The gap in r²SCAN+U+rVV10 may be too narrow, but a U on Mo or W can also open a gap in a crystal that is really a metal."]}, "run_times": {"this_property": ["HSE06 single point with band energies (18 atoms, 18 k-points, bands at 6 k-points, spin-polarised): 52 s on 16 vCPUs (AMD EPYC).", "PBEsol+U single point, 2 runs (18 atoms, 8 k-points, spin-polarised): 10 to 11 s each on 4 vCPUs (AMD EPYC).", "PBEsol+U search for the lowest filling of the orbitals (18 atoms, 8 k-points, spin-polarised, light settings): 89 s on 4 vCPUs (AMD EPYC).", "HSE06 single point with band energies (18 atoms, 18 k-points, bands at 6 k-points, spin-polarised): 4.6 min on 16 vCPUs (Intel Xeon).", "r²SCAN+U+rVV10 single point with independent-particle optics, 2 runs (18 atoms, 90 k-points, spin-polarised): 38 s (1 k-point for the optics, 38 empty bands) and 21 min (95 empty bands) on 16 vCPUs (AMD EPYC).", "Together these used 7.4 vCPU-hours."]}}